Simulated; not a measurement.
{"formula": "La5Al2Sn5", "space_group": "C2/m", "property": "orbital make-up of the electronic states", "method": {"name": "r²SCAN, with Löwdin's projections of the states", "program": "our DFT code", "known_error": "In our tests on 61 crystals, our DFT code and VASP agreed within 0.05 eV on a centre and 1 point on a share nine times in ten, but another choice of orbitals often changes a share by 10 to 60% of itself, and typically moves a centre by 0.1 eV, or by 0.3 for an early metal's d and 0.7 for a metal's p."}, "notes": ["Our DFT code projects the states on free atoms' orbitals, made orthogonal by Löwdin's method, and our own script averages over energy, so counts and shares are approximate.", "A shell's centre is the mean energy of the middle 80% of its filled states, over all its element's atoms, and its marks are the means around their 10% and 90% points. Its count includes its share of the bonds, so a formally empty shell has one too.", "Energies are from the Fermi level, and states are counted down to −12 eV, or −17 for La 5d, Al 3p, Sn 5s and Sn 5p. A shell may have gaps between its marks, so its centre is a mean and needn't be a level. Weight in a distant band can pull a mark far out, and the centre too.", "Densities of states are of both spins, and are converged to about 5%, except beside narrow peaks and in dips. Those at the Fermi level are averaged over about 0.1 eV, so beside a steep edge they take in its tail.", "The rest of the states lies in shells that aren't named, such as most elements' outer s, or in no orbital, as between the atoms. Most metals' empty p shells aren't projected on, so their neighbours' counts and shares take in part of that weight.", "The d shell of La is wide enough to take in part of the neighbours' states, so its weight in the filled states and at the Fermi level can be too high.", "The f shell of La is empty in the free atom, so its count is mixed in from other states, and its weight in the filled states and at the Fermi level depends much on the projection.", "These states are calculated without spin–orbit coupling, which would split Sn 5p."], "values": {"filled_shells": {"La 5d": {"electrons_per_atom": 2.2, "centre_eV": -1.8, "lower_mark_eV": -6.2, "upper_mark_eV": -0.3}, "La 4f": {"electrons_per_atom": 0.1, "centre_eV": -1.39, "lower_mark_eV": -4.4, "upper_mark_eV": -0.2}, "Al 3p": {"electrons_per_atom": 2.1, "centre_eV": -2.79, "lower_mark_eV": -7.6, "upper_mark_eV": -0.7}, "Sn 5s": {"electrons_per_atom": 1.3, "centre_eV": -7.36, "lower_mark_eV": -8.7, "upper_mark_eV": -3.9}, "Sn 5p": {"electrons_per_atom": 2.8, "centre_eV": -2.11, "lower_mark_eV": -4.7, "upper_mark_eV": -0.8}}, "states_at_the_fermi_level_per_eV_per_atom": 0.44, "mean_states_per_eV_per_atom_in_ranges_from_the_fermi_level": {"−1.5 to 0 eV": 0.71, "−0.3 to 0 eV": 0.41, "0 to 0.3 eV": 0.55, "0 to 1.5 eV": 0.78}, "shares_at_the_fermi_level_percent": {"La 5d": 61, "Sn 5p": 17, "Al 3p": 7, "La 4f": 6, "Sn 5s": 3, "the rest": 6}, "states_at_the_fermi_level_per_eV_per_atom_of_its_element": {"La 5d": 0.65, "La 4f": 0.064, "Al 3p": 0.18, "Sn 5s": 0.032, "Sn 5p": 0.19}}, "structure": {"cell": {"a": 16.416, "b": 4.558, "c": 12.559, "beta": 130.48}, "sites": [["La", "2a", 0, 0, 0], ["La", "4i", 0.1088, 0, 0.4231], ["La", "4i", 0.1978, 0, 0.827], ["Al", "4i", 0.3586, 0, 0.7419], ["Sn", "2d", 0, 0.5, 0.5], ["Sn", "4i", 0.2528, 0, 0.3161], ["Sn", "4i", 0.4358, 0, 0.1435]], "relaxed_in": "r²SCAN", "starting_structure": "a calculated one from the Alexandria database"}, "ground_state": {"method": "r²SCAN", "program": "our DFT code", "energy_above_hull_meV_per_atom": 29, "magnetic_order": "none"}, "notes_on_the_results": {"notes": ["Within 1.5 eV of the Fermi level the density of states, per eV and atom and averaged over about 0.1 eV, is highest (1.55) at the upper end of that range. Within 1.5 eV of the Fermi level it is lowest (0.40) at −0.10 eV."]}, "run_times": {"this_property": ["Our DFT code, r²SCAN single point with density of states (12 atoms, 8×8×8 k-mesh, 15×15×15 k-mesh for the density of states): 8.0 min on 16 vCPUs (AMD EPYC)."]}}